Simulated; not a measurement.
{"formula": "Cs2PbHgO4", "space_group": "C2", "property": "refractive index and optical absorption", "method": {"name": "r²SCAN by independent particles, moved to HSE06's gap, without excitons, local fields, phonons or spin–orbit coupling", "program": "dft", "known_error": "In our tests on 54 crystals with direct gaps over 1.2 eV, it missed the refractive index measured below the gap by 3% on average, while Abbe numbers were about a quarter too high, and absorption near the edge was often only half the measured."}, "notes": ["If p, d or f levels of Pb and Hg form a band edge, spin–orbit coupling mixes them, which can brighten a weak or forbidden transition, though not one that parity forbids, and can shrink the spread between polarisations.", "The onsets share the error of HSE06's gap. In our tests on 150 semiconductors to which it gave 1 to 4 eV, HSE06 missed the measured gap by 0.3 eV on average, and was up to about 1 eV too narrow in ionic ones.", "The remaining notes are on the crystal's structure and ground state.", "The gap in r²SCAN is typically 20 to 30% too narrow, by our tests."], "structure": {"cell": {"a": 8.8, "b": 8.244, "c": 6.408, "beta": 130.89}, "sites": [["Cs", "2a", 0, 0, 0], ["Cs", "2b", 0, 0.2362, 0.5], ["Pb", "2a", 0, 0.5169, 0], ["Hg", "2b", 0, 0.7108, 0.5], ["O", "4c", 0.1371, 0.6846, 0.9072], ["O", "4c", 0.2305, 0.4223, 0.375]], "relaxed_in": "r²SCAN", "starting_structure": "a calculated one from the Alexandria database"}, "values": {"refractive_index_at_long_wavelengths": 2.01, "electronic_permittivity": 4.03, "refractive_index_at_589_nm": 2.12, "refractive_index_at_589_nm_by_polarisation": {"at 6° from a": 2.03, "along b": 2.06, "nearly perpendicular to the ab plane": 2.26}, "birefringence_at_long_wavelengths": 0.213, "birefringence_at_589_nm": 0.228, "abbe_number": 9.1, "onset_of_direct_absorption_at_1_per_μm_eV": 2.77, "onset_above_band_gap_eV": 0.15, "onset_of_direct_absorption_at_10_per_μm_eV": 3.36, "direct_absorption_at_589_nm_per_μm": 0, "efficiency_of_an_ideal_solar_cell_0.5_μm_thick_by_direct_absorption_percent": 6.9}, "ground_state": {"method": "r²SCAN", "program": "dft", "energy_above_hull_meV_per_atom": 36, "magnetic_order": "none"}, "notes_on_the_results": {"notes": ["Every transition is moved up by 0.91 eV, which makes the least direct gap 2.76 eV, as in HSE06. The band gap in HSE06 is 2.62 eV, and without phonons nothing is absorbed between the two.", "The transition across r²SCAN's least direct gap, at Γ, is weak: its Kane energy 2|p|²/m is 0.55 eV, as a mean over polarisations. The first transition at that point whose mean Kane energy is 1 eV or more lies 0.85 eV higher.", "Some polarisation reaches 1 per μm at 2.76 eV, and at 3.05 eV all of them do, a spread of 0.29 eV. The first polarisation lies along b and the last perpendicular to the ab plane, 90° apart.", "Up to 10 eV, the mean ε₂, smoothed by 0.1 eV, has peaks of 3.6 at 3.9 eV, 2.7 at 5.0 eV, 3.9 at 7.6 eV and 2.9 at 9.2 eV.", "Sunlight (AM1.5G) offers 4.8 mA/cm² above the band gap of 2.62 eV, of which a film 500 nm thick on a mirror, with no reflection at its front, absorbs 3.3 by direct transitions. With only the radiative loss of a perfect absorber with that gap, a film's efficiency would be 6.9%."]}, "run_times": {"this_property": ["HSE06 single point with band energies (8 atoms, 60 k-points, bands at 6 k-points): 21 s on 16 vCPUs (Intel Xeon).", "r²SCAN single point with independent-particle optics (8 atoms, 5×5×5 k-mesh, 72 bands, k·p interpolation between the k-points): 65 s on 4 vCPUs (Intel Xeon).", "r²SCAN single point with independent-particle optics (8 atoms, 5×5×5 k-mesh, 1 k-point for the optics, 14 empty bands): 31 s on 4 vCPUs (Intel Xeon).", "Together these used 12 vCPU-minutes."]}}